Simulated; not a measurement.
{"material": "amorphous La₂O₃", "defect": "Pt in place of La", "method": "These results are calculated by density functional theory, in the hybrid HSE06 unless a key names another functional. The film is modelled by 6 periodic cells, with no surface, which were chosen from 9 for a low energy and a wide gap. First the learned potential PET-MAD-S 1.6 quenched them from the melt at about 400 K/ps, with springs to keep hot anions from pairing. r²SCAN then aged each by keeping whichever of over 100 local disturbances lowered it, and r²SCAN+rVV10 relaxed it to zero stress. Plain r²SCAN then relaxed its atoms once more. Each site is a random La atom of a cell. The film only relaxes about the defect, and isn't melted or annealed with it, so an impurity that was there during growth may be bonded otherwise. Our plane-wave PAW DFT code relaxed each charge at fixed volume and spin, first in r²SCAN (500 eV) from distorted starts and from the neighbouring charges' structures, and then in HSE06 (450 eV) from the best of those, at Γ. Spin–orbit coupling and zero-point motion are left out. Charged cells have Kumagai and Oba's correction, and vertical levels that of Gake et al., both in our own code, with the film's dielectric constants from perturbation theory in r²SCAN, at Γ in one to three of its cells.", "known_error": "In our tests, mostly on vacancies, H and main-group guests in oxides and nitrides, a site's thermodynamic level in HSE06 moved by 0.05 eV in VASP at the same structures (root mean square), by 0.2 in a cell four times as large, and by 0.2 with 60% more starts, which moved a mean of six sites by 0.1. Most hardly moved, and a few by 1 eV or more. Those starts moved HSE06's vertical levels by 0.4 eV, and formation energies in both HSE06 and r²SCAN by 0.2, apart from two sites in Si₃N₄. Where we compared them, HSE06's gaps of such cells lay from about 1.5 eV under measured ones (SiO₂ and AlN) to about 1 over (Nb₂O₅), so whether a level near an edge is in a real film's gap isn't settled.", "check_against_measurements": "In HSE06, eleven vertical levels in amorphous oxides were 0.9 eV from measured absorption, photoemission and detrapping energies (root mean square), which misses our bar of 0.6, though an absorption also has the attraction that these leave out. The error in a change was 1.2 eV, against 2.1 for predicting none. HSE06's thermodynamic levels in two silicate glasses failed against redox potentials in melts: under 80% of pairs were in order, and changes were worse than predicting none. A melt compensates each charge and these cells don't, and the errors follow the defect's charge, by about 1 eV for each unit.", "definitions": "A level is the Fermi level at which two relaxed charges are equal in energy, whatever barrier lies between them. A vertical level keeps the atoms of its first charge, and has no attraction between electron and hole. Each method's edges are its own highest filled and lowest empty levels of the same cell with nothing added. They can be tail states, and they and the film's own traps can lie on the miscoordinated atoms that a fast quench leaves. U is the level at which a charge gains an electron less that at which it loses one. It is given only at sites where every carrier is on or beside the defect, and the spin on the Pt changes in both steps with no bond between anions made or broken, so its mean needn't be the difference of the mean levels. A carrier counts as spread if under about half of it lies in a sphere of 15 atoms' volume. So small a cell can't hold a shallow, hydrogen-like state. A state with no unpaired electron is spin-restricted. Each method has its own state of each charge, which is the lowest that it found, except that one with a spread carrier has to be 0.7 eV lower to count, and one with a carrier trapped elsewhere 0.5 eV. Charges that weren't tried can be lower, as the film itself can trap further carriers. A bond is any contact within 0.45 Å of the covalent radii's sum that no third atom bridges at over 80°. Formation energies have the Fermi level at the method's own valence edge, and exchange atoms with fcc Pt and double hcp La. They leave out what the glass itself gained, where undoing the defect shows a gain. If the Pt held all the change, its formal valence would be the charge plus 3. An atom's spin or share is that in its Voronoi cell.", "charges_tried": ["+1", "0", "−1", "−2", "−3"], "site": "6 of 6", "place_angstrom": [10.27, 8.8, 2.62], "bonds_of_the_La_that_was_there_in_r2scan": "O at 2.27, O at 2.38, O at 2.44, O at 2.47, O at 2.51, O at 2.91 Å", "the_host_cells_atoms_by_number_of_bonds_in_r2scan": {"La": {"5": 3, "6": 23, "7": 14, "8": 2}, "O": {"3": 3, "4": 44, "5": 16}}, "structure_before_relaxing_made_from_the_r2scan_host": {"lattice_angstrom": [[11.763, 0.133, 0.508], [0.148, 12.619, -0.641], [0.507, -0.644, 12.442]], "positions_angstrom": {"La1": [4.9, 6.65, 0.11], "La2": [3.25, 6.05, 3.95], "La3": [11.26, 0.66, 9.32], "La4": [2.39, 3.33, 6.77], "La5": [8.41, 4.09, 10.87], "La6": [2.24, -0.14, 11.68], "La7": [8.56, 5.63, 2.0], "La8": [11.44, 1.19, 5.77], "La9": [11.15, 10.33, 11.17], "La10": [7.39, 9.09, 0.15], "La11": [10.57, 4.49, 8.13], "La12": [5.77, 4.69, 7.75], "La13": [5.37, 11.52, 13.13], "La14": [9.02, 0.75, 11.76], "La15": [5.88, 3.0, 1.33], "La16": [10.83, 2.67, 1.48], "La17": [8.22, 11.24, 5.18], "La18": [4.63, 0.29, 8.05], "La19": [3.09, 0.0, 4.68], "La20": [10.42, 10.08, 7.62], "La21": [5.29, 2.91, 4.64], "La22": [7.67, 7.21, 9.2], "La23": [2.41, 2.78, 2.23], "La24": [2.46, 9.59, 0.31], "La25": [1.73, 9.49, 4.25], "La26": [8.2, 12.56, 1.99], "La27": [4.46, 2.84, 10.71], "La28": [0.79, 7.15, 7.1], "La29": [11.17, 6.83, 11.3], "La30": [8.42, 7.64, 5.76], "La31": [1.03, 3.37, 10.28], "La32": [7.15, 10.84, 9.11], "La33": [8.69, 2.94, 4.54], "La34": [11.38, 5.59, 4.7], "La35": [5.13, 8.79, 6.54], "La36": [3.19, 6.36, 9.71], "La37": [1.31, 6.09, 0.81], "La38": [11.7, 11.97, 2.15], "La39": [7.97, 1.79, 7.76], "La40": [2.54, 10.24, 7.99], "La41": [5.28, 9.07, 2.79], "O42": [1.47, 4.91, 2.9], "O43": [10.33, 1.34, 3.71], "O44": [7.55, 0.8, 4.77], "O45": [3.27, 7.17, 1.8], "O46": [4.41, 1.22, 3.04], "O47": [1.11, 7.24, 4.57], "O48": [9.79, 9.48, 5.41], "O49": [9.73, 9.42, 0.28], "O50": [0.74, 4.85, 6.16], "O51": [6.69, 0.79, 0.65], "O52": [1.86, 7.25, 11.5], "O53": [3.02, 7.94, 7.86], "O54": [6.02, 2.31, 9.01], "O55": [9.95, 2.95, 6.5], "O56": [3.56, 10.74, 2.41], "O57": [0.97, 1.09, 1.41], "O58": [6.95, 3.37, 6.25], "O59": [11.13, 8.57, 9.47], "O60": [6.77, 7.31, 1.73], "O61": [8.06, 9.31, 7.71], "O62": [3.36, 11.28, 6.01], "O63": [6.32, 3.8, 12.03], "O64": [1.75, 2.03, 4.67], "O65": [10.68, 6.77, 1.2], "O66": [4.11, 1.57, 6.24], "O67": [8.5, 3.43, 0.53], "O68": [10.13, 4.22, 3.13], "O69": [8.18, 4.81, 8.68], "O70": [12.67, 11.51, 9.62], "O71": [6.72, 9.39, 4.86], "O72": [3.74, 2.07, 0.28], "O73": [3.93, 10.87, 11.56], "O74": [0.88, 9.51, 6.49], "O75": [3.46, 4.86, 11.63], "O76": [0.66, 9.4, 2.09], "O77": [10.22, 12.44, 6.68], "O78": [3.91, 8.33, 4.59], "O79": [7.13, 3.88, 3.13], "O80": [4.99, 10.53, 8.24], "O81": [4.28, 4.15, 2.76], "O82": [9.38, 6.87, 3.82], "O83": [7.45, 9.13, 10.51], "O84": [1.0, 11.84, 3.81], "O85": [10.2, 6.61, 6.96], "O86": [9.74, 0.25, 0.97], "O87": [6.65, 10.83, 1.75], "O88": [8.63, 6.46, 11.32], "O89": [9.62, 11.54, 9.63], "O90": [4.85, 8.98, 0.29], "O91": [0.86, 3.81, 0.19], "O92": [3.5, 4.12, 8.79], "O93": [6.42, 6.92, 7.04], "O94": [0.72, 11.12, -0.45], "O95": [9.54, 11.03, 2.99], "O96": [9.22, 2.01, 9.71], "O97": [11.63, 1.48, 11.48], "O98": [3.16, 1.04, 9.76], "O99": [0.98, 5.73, 9.03], "O100": [10.74, 4.51, 10.67], "O101": [6.94, -0.33, 7.74], "O102": [5.66, 6.17, 9.94], "O103": [4.16, 4.63, 5.79], "O104": [12.28, 2.61, 8.56], "Pt105": [10.27, 8.8, 2.62]}}, "gap_in_hse06_ev": 4.62, "gap_in_r2scan_ev": 3.64, "levels": [{"charges": "+1/0", "above_valence_edge_in_hse06_ev": 1.04, "below_conduction_edge_in_hse06_ev": 3.59, "above_valence_edge_in_r2scan_ev": 0.54}, {"charges": "0/−1", "above_valence_edge_in_hse06_ev": 1.48, "below_conduction_edge_in_hse06_ev": 3.15, "above_valence_edge_in_r2scan_ev": 0.93}, {"charges": "−1/−2", "above_valence_edge_in_hse06_ev": 3.46, "below_conduction_edge_in_hse06_ev": 1.16, "above_valence_edge_in_r2scan_ev": 2.61}, {"charges": "−2/−3", "above_valence_edge_in_hse06_ev": 2.31, "below_conduction_edge_in_hse06_ev": 2.31, "above_valence_edge_in_r2scan_ev": 1.6}, {"charges": "−1/−3", "above_valence_edge_in_hse06_ev": 2.89, "below_conduction_edge_in_hse06_ev": 1.74, "above_valence_edge_in_r2scan_ev": 2.1}], "vertical_levels": [{"from_charge": "+1", "to_charge": "0", "above_valence_edge_in_hse06_ev": 2.03, "below_conduction_edge_in_hse06_ev": 2.59}, {"from_charge": "0", "to_charge": "+1", "above_valence_edge_in_hse06_ev": 0.11, "below_conduction_edge_in_hse06_ev": 4.51}, {"from_charge": "0", "to_charge": "−1", "above_valence_edge_in_hse06_ev": 2.46, "below_conduction_edge_in_hse06_ev": 2.16}, {"from_charge": "−1", "to_charge": "0", "above_valence_edge_in_hse06_ev": 0.51, "below_conduction_edge_in_hse06_ev": 4.11}, {"from_charge": "−2", "to_charge": "−1", "above_valence_edge_in_hse06_ev": 0.81, "below_conduction_edge_in_hse06_ev": 3.81}, {"from_charge": "−2", "to_charge": "−3", "above_valence_edge_in_hse06_ev": 3.67, "below_conduction_edge_in_hse06_ev": 0.95}, {"from_charge": "−3", "to_charge": "−2", "above_valence_edge_in_hse06_ev": 1.2, "below_conduction_edge_in_hse06_ev": 3.43}], "u_by_charge_in_hse06_ev": {"0": 0.44, "−1": 1.99, "−2": -1.15}, "states_in_hse06": [{"charge": "+1", "unpaired_electrons": 2, "carriers": "on or beside the defect", "lowest_of_the_charges_tried_at_fermi_levels": "below 1.04 eV", "formation_energy_in_r2scan_ev": 7.2, "correction_included_in_hse06_ev": 0.06, "bonds_of_the_added_Pt": "O at 1.84, O at 1.87, O at 1.95, O at 1.99 Å", "atoms_with_most_spin": [{"atom": "Pt105", "spin": 0.92}, {"atom": "O65", "spin": 0.45, "from_the_added_atom_angstrom": 1.8, "bonds": "Pt at 1.84, La at 2.61, La at 2.62, La at 2.66 Å"}, {"atom": "O95", "spin": 0.41, "from_the_added_atom_angstrom": 1.9, "bonds": "Pt at 1.87, La at 2.44, La at 2.74, La at 3.03, La at 3.06 Å"}], "other_minima": [{"uncorrected_energy_over_this_in_hse06_ev": 0.12, "unpaired_electrons": 2}, {"uncorrected_energy_over_this_in_hse06_ev": 0.65, "unpaired_electrons": 0}], "unpaired_electrons_tried_in_either_method": [0, 2, 4], "starts": {"HSE06": 3, "r²SCAN": 26}, "largest_force_ev_per_angstrom": 0.034, "relaxed_positions_of_atoms_that_moved_over_0.15_angstrom": {"La1": [5.14, 6.72, -0.14], "La2": [3.45, 5.92, 3.89], "La3": [11.37, 0.94, 9.46], "La4": [2.34, 3.38, 6.93], "La5": [8.46, 4.24, 10.99], "La7": [8.95, 5.96, 1.86], "La8": [11.06, 1.36, 5.48], "La9": [11.08, 10.6, 11.05], "La10": [7.67, 9.28, 0.28], "La11": [10.42, 4.56, 8.09], "La12": [5.91, 4.88, 7.69], "La13": [5.31, 11.73, 13.32], "La14": [8.39, 0.83, 11.41], "La15": [6.11, 3.33, 1.56], "La16": [10.62, 2.71, 1.25], "La17": [8.04, 11.12, 4.64], "La18": [4.7, 0.02, 8.04], "La19": [2.73, -0.12, 4.94], "La20": [10.43, 10.41, 7.43], "La21": [5.1, 2.58, 4.87], "La22": [8.04, 7.4, 9.21], "La23": [2.37, 2.56, 2.43], "La24": [2.52, 9.7, 0.21], "La25": [1.68, 9.29, 4.11], "La26": [8.2, 12.92, 1.77], "La27": [4.45, 2.6, 10.79], "La28": [0.84, 7.12, 6.91], "La29": [11.69, 7.23, 10.87], "La30": [8.58, 7.72, 5.71], "La31": [0.81, 3.79, 10.46], "La33": [8.35, 3.73, 4.62], "La34": [11.59, 5.28, 4.51], "La36": [3.38, 6.26, 9.55], "La37": [1.47, 6.22, 0.84], "La39": [8.1, 1.56, 7.81], "La40": [2.32, 10.07, 8.01], "La41": [5.22, 9.24, 2.87], "O42": [1.67, 4.79, 2.66], "O43": [9.61, 0.08, 4.11], "O44": [7.05, 2.1, 3.48], "O45": [3.52, 6.98, 1.68], "O46": [3.99, 1.01, 3.32], "O47": [1.3, 7.04, 4.52], "O48": [9.64, 9.76, 5.41], "O49": [9.39, 9.17, -1.28], "O50": [0.55, 4.81, 6.13], "O51": [6.48, 0.95, 0.73], "O52": [2.2, 7.22, 11.41], "O53": [3.14, 7.81, 7.73], "O54": [6.62, 0.86, 9.68], "O55": [9.67, 2.95, 6.52], "O56": [3.4, 10.61, 2.42], "O57": [0.69, 1.15, 1.46], "O58": [6.79, 3.11, 6.45], "O59": [12.11, 8.9, 9.4], "O60": [8.68, 8.2, 2.26], "O61": [8.26, 9.34, 7.89], "O62": [3.36, 11.05, 6.07], "O63": [6.24, 3.72, 11.89], "O64": [1.51, 2.03, 4.81], "O65": [11.13, 7.15, 2.69], "O66": [3.79, 1.45, 6.45], "O67": [8.42, 3.39, 0.41], "O68": [10.42, 3.24, 3.61], "O69": [8.05, 4.84, 8.77], "O70": [12.68, 11.71, 9.6], "O71": [6.72, 9.23, 4.83], "O72": [3.44, 1.96, 0.39], "O73": [4.0, 10.87, 11.74], "O74": [0.82, 9.48, 6.25], "O75": [2.93, 4.39, 11.49], "O76": [0.64, 9.35, 1.82], "O77": [10.4, 12.77, 6.82], "O79": [7.24, 4.92, 2.77], "O80": [5.02, 10.37, 8.2], "O81": [4.35, 3.86, 3.01], "O82": [9.31, 5.88, 4.5], "O83": [7.26, 9.12, 10.59], "O84": [0.8, 11.75, 3.78], "O85": [10.11, 6.95, 7.55], "O86": [9.54, 0.5, 0.63], "O87": [6.76, 11.13, 2.21], "O88": [8.02, 6.19, 12.4], "O89": [9.57, 11.7, 9.52], "O90": [5.37, 8.89, 0.61], "O91": [-0.57, 4.88, 0.22], "O92": [3.96, 4.0, 8.76], "O93": [6.69, 7.01, 7.03], "O95": [9.87, 10.41, 1.46], "O96": [9.38, 2.26, 9.77], "O97": [12.22, 1.76, 11.62], "O98": [3.42, 0.79, 9.81], "O99": [1.24, 5.72, 8.84], "O100": [10.52, 5.21, 10.45], "O101": [6.91, -0.25, 6.9], "O102": [5.71, 6.33, 9.97], "O104": [12.26, 2.93, 8.79], "Pt105": [10.52, 8.82, 2.19]}}, {"charge": "0", "unpaired_electrons": 1, "carriers": "on or beside the defect", "lowest_of_the_charges_tried_at_fermi_levels": "above 1.04 eV and below 1.48 eV", "formation_energy_in_r2scan_ev": 7.74, "bonds_of_the_added_Pt": "O at 1.91, O at 1.95, O at 1.97, O at 2.01 Å", "atoms_with_most_spin": [{"atom": "Pt105", "spin": 0.53}, {"atom": "O65", "spin": 0.2, "from_the_added_atom_angstrom": 1.9, "bonds": "Pt at 1.91, La at 2.46, La at 2.52, La at 2.72 Å"}], "other_minima": [{"uncorrected_energy_over_this_in_hse06_ev": 0.08, "unpaired_electrons": 1}], "unpaired_electrons_tried_in_either_method": [1, 3], "starts": {"HSE06": 3, "r²SCAN": 25}, "largest_force_ev_per_angstrom": 0.029, "relaxed_positions_of_atoms_that_moved_over_0.15_angstrom": {"La1": [5.24, 6.87, -0.09], "La2": [3.45, 5.89, 3.87], "La3": [11.34, 0.86, 9.4], "La5": [8.52, 4.21, 10.98], "La7": [8.68, 6.18, 2.09], "La8": [11.1, 1.3, 5.45], "La9": [11.06, 10.62, 11.1], "La10": [7.68, 9.3, 0.4], "La12": [5.84, 4.79, 7.58], "La13": [5.42, 11.41, 13.39], "La14": [8.39, 0.81, 11.42], "La15": [6.06, 3.24, 1.51], "La16": [10.64, 2.75, 1.2], "La17": [8.07, 11.06, 4.69], "La18": [4.73, 0.04, 8.05], "La19": [2.78, -0.18, 4.86], "La20": [10.41, 10.32, 7.5], "La21": [5.12, 2.52, 4.77], "La23": [2.36, 2.53, 2.39], "La24": [2.56, 9.68, 0.21], "La25": [1.69, 9.3, 4.15], "La26": [8.23, 12.86, 1.74], "La27": [4.52, 2.64, 10.76], "La28": [0.79, 7.07, 6.92], "La29": [11.56, 7.03, 11.0], "La30": [8.54, 7.67, 5.85], "La31": [0.99, 3.62, 10.33], "La33": [8.38, 3.64, 4.58], "La34": [11.55, 5.4, 4.43], "La36": [3.33, 6.26, 9.56], "La37": [1.52, 6.13, 0.77], "La38": [11.65, 11.8, 2.09], "La39": [8.12, 1.51, 7.79], "La40": [2.42, 10.13, 7.98], "O42": [1.68, 4.78, 2.69], "O43": [9.61, -0.01, 4.09], "O44": [7.07, 1.97, 3.49], "O45": [3.58, 7.06, 1.71], "O46": [4.02, 0.94, 3.2], "O47": [1.28, 7.06, 4.54], "O48": [9.64, 9.67, 5.44], "O49": [9.54, 7.78, 0.53], "O50": [0.58, 4.77, 6.07], "O51": [6.44, 0.86, 0.71], "O52": [2.12, 7.23, 11.38], "O54": [6.59, 0.87, 9.68], "O55": [9.67, 2.88, 6.51], "O56": [3.41, 10.57, 2.5], "O57": [0.66, 1.13, 1.46], "O58": [6.78, 3.04, 6.4], "O59": [11.33, 8.77, 9.61], "O60": [6.87, 7.56, 1.84], "O62": [3.38, 11.01, 6.07], "O64": [1.57, 1.96, 4.8], "O65": [11.25, 6.97, 2.48], "O66": [3.87, 1.39, 6.38], "O67": [8.41, 3.34, 0.38], "O68": [10.46, 3.25, 3.61], "O69": [7.98, 4.85, 8.78], "O71": [6.72, 9.19, 4.84], "O72": [3.29, 2.21, 0.25], "O73": [4.0, 10.94, 11.77], "O74": [0.8, 9.44, 6.39], "O75": [3.06, 4.48, 11.35], "O77": [10.36, 12.7, 6.76], "O79": [7.21, 4.68, 2.8], "O80": [5.03, 10.38, 8.26], "O81": [4.33, 3.82, 2.97], "O82": [9.19, 5.93, 4.4], "O83": [7.99, 9.36, 10.71], "O84": [0.81, 11.76, 3.77], "O85": [10.14, 6.81, 7.38], "O86": [9.51, 0.53, 0.59], "O87": [6.9, 10.97, 2.23], "O88": [7.94, 6.46, 11.49], "O89": [9.57, 11.74, 9.45], "O90": [5.1, 9.29, 0.4], "O91": [-0.22, 4.66, 0.04], "O92": [3.93, 3.99, 8.69], "O95": [10.01, 10.34, 0.94], "O96": [9.36, 2.21, 9.71], "O97": [12.17, 1.63, 11.53], "O98": [3.38, 0.86, 9.75], "O99": [1.15, 5.75, 8.88], "O100": [10.63, 4.98, 10.42], "O101": [6.92, -0.35, 6.98], "O102": [5.58, 6.61, 9.94], "O104": [12.27, 2.82, 8.65], "Pt105": [10.86, 8.66, 1.67]}}, {"charge": "−1", "unpaired_electrons": 0, "carriers": "on or beside the defect", "lowest_of_the_charges_tried_at_fermi_levels": "above 1.48 eV and below 2.89 eV", "formation_energy_in_r2scan_ev": 8.66, "correction_included_in_hse06_ev": 0.09, "bonds_of_the_added_Pt": "O at 1.99, O at 2.01, O at 2.05, O at 2.10 Å", "other_minima": [{"uncorrected_energy_over_this_in_hse06_ev": 0.08, "unpaired_electrons": 0}], "unpaired_electrons_tried_in_either_method": [0, 2], "starts": {"HSE06": 2, "r²SCAN": 25}, "largest_force_ev_per_angstrom": 0.028, "relaxed_positions_of_atoms_that_moved_over_0.15_angstrom": {"La1": [5.24, 6.88, -0.08], "La2": [3.45, 5.89, 3.86], "La3": [11.33, 0.87, 9.4], "La5": [8.51, 4.22, 10.97], "La7": [8.79, 6.27, 2.08], "La8": [11.1, 1.31, 5.42], "La9": [11.04, 10.63, 11.11], "La10": [7.68, 9.31, 0.39], "La11": [10.43, 4.5, 8.04], "La12": [5.84, 4.79, 7.56], "La13": [5.41, 11.41, 13.41], "La14": [8.36, 0.82, 11.39], "La15": [6.11, 3.25, 1.5], "La16": [10.63, 2.75, 1.2], "La17": [8.06, 11.07, 4.67], "La18": [4.72, 0.05, 8.06], "La19": [2.77, -0.18, 4.87], "La20": [10.41, 10.33, 7.5], "La21": [5.12, 2.51, 4.77], "La23": [2.35, 2.54, 2.38], "La24": [2.55, 9.67, 0.22], "La25": [1.7, 9.29, 4.14], "La26": [8.26, 12.84, 1.7], "La27": [4.49, 2.66, 10.77], "La28": [0.78, 7.08, 6.93], "La29": [11.57, 7.06, 11.02], "La30": [8.53, 7.69, 5.86], "La31": [0.96, 3.65, 10.35], "La33": [8.39, 3.66, 4.54], "La34": [11.55, 5.45, 4.41], "La36": [3.33, 6.26, 9.57], "La37": [1.45, 6.2, 0.79], "La38": [11.65, 11.71, 2.1], "La39": [8.12, 1.52, 7.76], "La40": [2.4, 10.13, 7.98], "O42": [1.69, 4.79, 2.68], "O43": [9.61, -0.01, 4.08], "O44": [7.08, 1.97, 3.46], "O45": [3.57, 7.07, 1.71], "O46": [4.0, 0.95, 3.21], "O47": [1.32, 7.05, 4.58], "O48": [9.64, 9.68, 5.44], "O49": [9.53, 7.82, 0.44], "O50": [0.56, 4.78, 6.07], "O51": [6.44, 0.85, 0.71], "O52": [2.14, 7.25, 11.37], "O54": [6.57, 0.88, 9.65], "O55": [9.67, 2.89, 6.49], "O56": [3.45, 10.6, 2.54], "O57": [0.64, 1.11, 1.47], "O58": [6.79, 3.05, 6.37], "O59": [11.33, 8.79, 9.6], "O60": [6.89, 7.58, 1.85], "O62": [3.38, 11.02, 6.08], "O64": [1.57, 1.97, 4.8], "O65": [11.25, 6.97, 2.51], "O66": [3.86, 1.4, 6.39], "O67": [8.4, 3.31, 0.31], "O68": [10.47, 3.26, 3.6], "O69": [7.97, 4.85, 8.76], "O71": [6.72, 9.2, 4.85], "O72": [3.26, 2.2, 0.25], "O73": [3.98, 10.95, 11.79], "O75": [3.02, 4.48, 11.36], "O76": [0.76, 9.39, 1.97], "O77": [10.37, 12.72, 6.75], "O78": [3.93, 8.18, 4.57], "O79": [7.33, 4.67, 2.71], "O81": [4.36, 3.83, 2.96], "O82": [9.18, 5.94, 4.43], "O83": [7.96, 9.36, 10.7], "O84": [0.8, 11.76, 3.79], "O85": [10.13, 6.82, 7.39], "O86": [9.49, 0.58, 0.53], "O87": [6.89, 10.99, 2.24], "O88": [7.91, 6.46, 11.48], "O89": [9.55, 11.73, 9.43], "O90": [5.07, 9.29, 0.41], "O91": [-0.28, 4.68, 0.05], "O92": [3.93, 3.99, 8.69], "O95": [9.9, 10.47, 0.91], "O96": [9.35, 2.22, 9.68], "O97": [12.18, 1.65, 11.53], "O98": [3.38, 0.85, 9.76], "O99": [1.16, 5.75, 8.87], "O100": [10.61, 5.01, 10.41], "O101": [6.91, -0.33, 6.95], "O102": [5.57, 6.62, 9.94], "O104": [12.27, 2.83, 8.66], "Pt105": [10.84, 8.73, 1.63]}}, {"charge": "−2", "unpaired_electrons": 1, "carriers": "on or beside the defect", "formation_energy_in_r2scan_ev": 11.27, "correction_included_in_hse06_ev": 0.25, "bonds_of_the_added_Pt": "O at 2.02, O at 2.08, O at 2.16, La at 3.37 Å", "atoms_with_most_spin": [{"atom": "Pt105", "spin": 0.6}, {"atom": "O76", "spin": 0.18, "from_the_added_atom_angstrom": 2.2, "bonds": "Pt at 2.16, La at 2.41, La at 2.44, La at 2.47 Å"}], "other_minima": [{"uncorrected_energy_over_this_in_hse06_ev": 0.06, "unpaired_electrons": 1}, {"uncorrected_energy_over_this_in_hse06_ev": 0.74, "unpaired_electrons": 1, "carriers": "some trapped elsewhere in the film"}], "unpaired_electrons_tried_in_either_method": [1, 3], "starts": {"HSE06": 3, "r²SCAN": 24}, "largest_force_ev_per_angstrom": 0.01, "relaxed_positions_of_atoms_that_moved_over_0.15_angstrom": {"La1": [5.17, 6.79, -0.17], "La2": [3.46, 5.9, 3.85], "La3": [11.36, 0.93, 9.45], "La5": [8.54, 4.23, 11.03], "La7": [8.76, 6.35, 2.07], "La8": [11.09, 1.36, 5.4], "La9": [11.06, 10.52, 11.08], "La10": [7.69, 9.34, 0.27], "La11": [10.44, 4.54, 8.06], "La12": [5.93, 4.89, 7.68], "La13": [5.4, 11.56, 13.44], "La14": [8.38, 0.8, 11.37], "La15": [6.12, 3.28, 1.53], "La16": [10.65, 2.77, 1.19], "La17": [8.0, 11.17, 4.61], "La18": [4.67, 0.05, 8.04], "La19": [2.75, -0.15, 4.89], "La20": [10.41, 10.44, 7.41], "La21": [5.13, 2.56, 4.83], "La22": [8.08, 7.4, 9.37], "La23": [2.35, 2.57, 2.39], "La24": [2.64, 9.68, 0.21], "La25": [1.74, 9.3, 4.1], "La26": [8.31, 12.87, 1.67], "La27": [4.5, 2.63, 10.77], "La28": [0.82, 7.12, 6.92], "La29": [11.66, 7.17, 10.94], "La30": [8.5, 7.78, 5.83], "La31": [0.98, 3.72, 10.37], "La33": [8.39, 3.72, 4.55], "La34": [11.55, 5.47, 4.39], "La36": [3.38, 6.27, 9.54], "La37": [1.43, 6.27, 0.81], "La38": [11.66, 11.68, 2.08], "La39": [8.1, 1.6, 7.78], "La40": [2.28, 10.06, 8.03], "O42": [1.68, 4.8, 2.66], "O43": [9.63, 0.04, 4.07], "O44": [7.1, 2.03, 3.45], "O45": [3.61, 6.95, 1.69], "O46": [4.0, 1.01, 3.27], "O47": [1.33, 7.07, 4.53], "O48": [9.58, 9.79, 5.42], "O49": [9.28, 9.04, -1.56], "O50": [0.53, 4.83, 6.06], "O51": [6.47, 0.88, 0.7], "O52": [2.3, 7.25, 11.38], "O53": [3.11, 7.81, 7.69], "O54": [6.56, 0.92, 9.65], "O55": [9.67, 2.93, 6.49], "O57": [0.65, 1.12, 1.48], "O58": [6.81, 3.14, 6.4], "O59": [12.19, 8.84, 9.46], "O60": [7.41, 8.06, 2.27], "O61": [8.24, 9.3, 7.92], "O62": [3.33, 11.04, 6.07], "O64": [1.54, 2.0, 4.8], "O65": [11.13, 6.98, 2.5], "O66": [3.82, 1.44, 6.41], "O67": [8.42, 3.29, 0.34], "O68": [10.46, 3.28, 3.6], "O69": [8.06, 4.82, 8.79], "O70": [12.63, 11.69, 9.57], "O72": [3.33, 2.14, 0.3], "O73": [4.03, 10.96, 11.79], "O74": [0.78, 9.48, 6.27], "O75": [3.05, 4.49, 11.39], "O76": [0.88, 9.29, 1.85], "O77": [10.37, 12.76, 6.78], "O78": [3.95, 8.19, 4.51], "O79": [7.27, 4.81, 2.73], "O81": [4.37, 3.83, 2.99], "O82": [9.19, 5.96, 4.5], "O83": [7.2, 9.2, 10.62], "O84": [0.8, 11.75, 3.75], "O85": [10.1, 6.94, 7.55], "O86": [9.54, 0.56, 0.47], "O87": [6.82, 11.15, 2.22], "O88": [8.03, 6.31, 12.08], "O89": [9.53, 11.65, 9.48], "O90": [5.17, 9.08, 0.5], "O91": [-0.29, 4.73, 0.06], "O92": [3.95, 3.99, 8.7], "O93": [6.6, 7.0, 6.98], "O95": [9.8, 10.53, 1.01], "O96": [9.37, 2.22, 9.73], "O97": [12.23, 1.71, 11.55], "O98": [3.38, 0.84, 9.78], "O99": [1.24, 5.71, 8.82], "O100": [10.61, 5.12, 10.43], "O101": [6.87, -0.19, 6.88], "O102": [5.7, 6.36, 9.94], "O104": [12.28, 2.88, 8.69], "Pt105": [10.68, 8.78, 1.69]}}, {"charge": "−3", "unpaired_electrons": 0, "carriers": "on or beside the defect", "lowest_of_the_charges_tried_at_fermi_levels": "above 2.89 eV", "formation_energy_in_r2scan_ev": 12.87, "correction_included_in_hse06_ev": 0.55, "bonds_of_the_added_Pt": "O at 2.03, O at 2.08, La at 3.30 Å", "other_minima": [{"uncorrected_energy_over_this_in_hse06_ev": 0.16, "unpaired_electrons": 0}], "unpaired_electrons_tried_in_either_method": [0, 2], "starts": {"HSE06": 2, "r²SCAN": 18}, "largest_force_ev_per_angstrom": 0.01, "relaxed_positions_of_atoms_that_moved_over_0.15_angstrom": {"La1": [5.26, 6.88, -0.03], "La2": [3.42, 5.91, 3.81], "La3": [11.33, 0.91, 9.42], "La5": [8.48, 4.2, 10.97], "La7": [8.71, 6.28, 2.03], "La8": [11.09, 1.33, 5.38], "La9": [11.04, 10.54, 11.07], "La10": [7.71, 9.33, 0.25], "La11": [10.42, 4.54, 8.02], "La12": [5.87, 4.88, 7.64], "La13": [5.39, 11.45, 13.47], "La14": [8.36, 0.79, 11.38], "La15": [6.08, 3.22, 1.52], "La16": [10.6, 2.75, 1.19], "La17": [8.04, 11.14, 4.65], "La18": [4.65, 0.07, 8.07], "La19": [2.76, -0.13, 4.9], "La20": [10.42, 10.39, 7.45], "La21": [5.1, 2.57, 4.79], "La22": [7.93, 7.38, 9.42], "La23": [2.3, 2.57, 2.39], "La24": [2.61, 9.66, 0.18], "La25": [1.79, 9.33, 4.1], "La26": [8.3, 12.81, 1.67], "La27": [4.44, 2.71, 10.79], "La28": [0.84, 7.11, 6.9], "La29": [11.55, 7.18, 10.9], "La30": [8.52, 7.74, 5.88], "La31": [0.89, 3.73, 10.36], "La33": [8.37, 3.67, 4.54], "La34": [11.5, 5.5, 4.37], "La36": [3.34, 6.27, 9.58], "La37": [1.32, 6.32, 0.8], "La38": [11.65, 11.58, 2.09], "La39": [8.08, 1.57, 7.77], "La40": [2.27, 10.06, 8.04], "O42": [1.61, 4.82, 2.63], "O43": [9.6, -0.01, 4.09], "O44": [7.08, 1.97, 3.46], "O45": [3.53, 6.99, 1.66], "O46": [3.99, 1.04, 3.23], "O47": [1.31, 7.07, 4.49], "O48": [9.61, 9.74, 5.44], "O49": [9.24, 9.14, -1.65], "O50": [0.52, 4.82, 6.03], "O51": [6.45, 0.83, 0.71], "O52": [2.16, 7.26, 11.36], "O53": [3.13, 7.82, 7.7], "O54": [6.55, 0.93, 9.64], "O55": [9.66, 2.9, 6.48], "O56": [3.63, 10.74, 2.69], "O57": [0.61, 1.11, 1.49], "O58": [6.78, 3.12, 6.39], "O59": [12.16, 8.85, 9.42], "O60": [6.94, 7.67, 1.87], "O61": [8.21, 9.31, 7.91], "O62": [3.32, 11.07, 6.1], "O64": [1.53, 2.03, 4.8], "O65": [11.01, 6.97, 2.47], "O66": [3.83, 1.47, 6.41], "O67": [8.37, 3.29, 0.32], "O68": [10.45, 3.27, 3.59], "O69": [8.0, 4.79, 8.75], "O70": [12.63, 11.7, 9.55], "O71": [6.75, 9.24, 4.9], "O72": [3.24, 2.24, 0.27], "O73": [3.97, 11.03, 11.83], "O74": [0.79, 9.48, 6.27], "O75": [2.92, 4.5, 11.37], "O76": [1.11, 9.46, 1.9], "O77": [10.35, 12.73, 6.76], "O78": [3.96, 8.17, 4.54], "O79": [7.26, 4.7, 2.72], "O81": [4.33, 3.85, 2.96], "O82": [9.12, 5.95, 4.47], "O83": [7.14, 9.23, 10.64], "O84": [0.8, 11.79, 3.76], "O85": [10.15, 6.92, 7.49], "O86": [9.51, 0.57, 0.46], "O87": [6.88, 11.04, 2.26], "O88": [8.07, 6.36, 11.75], "O89": [9.52, 11.67, 9.46], "O90": [5.02, 9.25, 0.5], "O91": [-0.41, 4.73, 0.05], "O92": [3.94, 4.02, 8.7], "O93": [6.57, 7.0, 7.04], "O94": [0.73, 11.11, -0.6], "O95": [9.7, 10.55, 0.95], "O96": [9.35, 2.2, 9.7], "O97": [12.17, 1.71, 11.54], "O98": [3.37, 0.89, 9.79], "O99": [1.21, 5.7, 8.79], "O100": [10.56, 5.08, 10.37], "O101": [6.86, -0.25, 6.92], "O102": [5.64, 6.4, 10.02], "O104": [12.25, 2.87, 8.66], "Pt105": [10.42, 8.7, 1.59]}}]}